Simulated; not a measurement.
{"formula": "NiFeGeO4", "space_group": "Fd-3m", "property": "random alloy", "of": {"alloy": "(Ni1-xFex)2GeO4", "x": 0.5}, "method": {"name": "r²SCAN+U (U = 2.5 eV on Fe and 2.4 eV on Ni) on a special quasirandom cell of 56 atoms, at 0 K and without the entropy of mixing; the gap is HSE06's without spin–orbit coupling, from that cell's highest filled level to its lowest empty one", "program": "The DFT code, and icet 4.0 for the arrangement", "known_error": "In our tests on 44 magnetic insulators of 3d metals, HSE06 missed the measured gap, mostly an edge of absorption, by 0.7 eV on average, and was usually too wide."}, "notes": ["Those differ slightly, which adds to the error of any difference between the runs, and can by itself fail a check.", "The gap is that of one small arrangement, whose outermost levels may lie on a few atoms, so it can differ in a larger cell.", "r²SCAN+U can choose the wrong magnetic order for an end member, or give one to a crystal that really has none.", "The distances are means over each shared site's 6 nearest atoms.", "The formation energy is relative to Fe's fitted energy, Ni's fitted energy, diamond Ge and O₂'s fitted energy.", "Our list of phases has no other structure of this formula, so none was compared."], "structure": {"origin_choice": 2, "cell": {"a": 8.337}, "sites": [[{"Ni": 0.5, "Fe": 0.5}, "16c", 0, 0, 0], ["Ge", "8b", 0.375, 0.375, 0.375], ["O", "32e", 0.2518, 0.2518, 0.2518]], "relaxed_in": "r²SCAN+U", "starting_structure": "one between the relaxed Ni2GeO4 and Fe2GeO4, both begun in the structure of Ni2GeO4, which is a calculated one from the Materials Project"}, "values": {"band_gap_eV": 1.93, "mixing_energy_meV_per_atom": 4.5, "interaction_parameter_eV_per_shared_site": 0.062, "formation_energy_eV_per_atom": -1.649, "net_spin_moment_μB_per_atom": 0.0, "mean_sizes_of_spin_moments_in_atomic_spheres_μB": {"Fe": 3.47, "Ni": 1.7, "O": 0.06}, "density_g_per_cm3": 5.76, "volume_Å3_per_atom": 10.35, "volume_above_vegards_law_percent": 0.0, "mean_nearest_neighbour_distances_Å": {"Ni–O": 2.08, "Fe–O": 2.12}}, "ground_state": {"method": "r²SCAN+U", "program": "dft", "energy_above_hull_meV_per_atom": 4}, "notes_on_the_results": {"notes": ["The cell's spins were started in the antiferromagnetic order that was found for Fe2GeO4, with its ions' orbitals filled as in the end members. No other start was tried, so a lower state may exist, and a real alloy's spins may be disordered. The mixing energy is taken from each end member's own lowest state, which for Ni2GeO4 is antiferromagnetic.", "The structure is the supercell's average, in Ni2GeO4's symmetry, and the atoms lie up to 0.06 Å from its sites. A learned potential took the relaxation's first steps, and DFT finished it."]}, "run_times": {"this_property": ["r²SCAN+U single point, 24 runs: from 4 s (14 atoms, 4×4×4 k-mesh, spin-polarised) to 78 s (28 atoms, 216 k-points, spin-polarised) on 4 vCPUs, summing to 7.9 min.", "r²SCAN+U single point, 3 runs (spin-polarised): from 13 s (28 atoms, 32 k-points, light settings) to 13 min (56 atoms, 96 k-points) on 16 vCPUs (AMD EPYC), summing to 13 min.", "r²SCAN+U relaxation, 2 runs (14 atoms, 4×4×4 k-mesh, spin-polarised): 8 s (5 steps) and 28 s (6 steps) on 4 vCPUs.", "r²SCAN+U relaxation, 6 runs (spin-polarised): from 13 s (14 atoms, 4×4×4 k-mesh, 4 steps) to 5.8 min (56 atoms, 3×3×3 k-mesh, 4 steps) on 16 vCPUs (AMD EPYC), summing to 9.1 min.", "r²SCAN+U single point with band energies (28 atoms, 216 k-points, bands at 64 k-points, spin-polarised): 4 s on one H100 GPU.", "r²SCAN+U single point with band energies (28 atoms, 216 k-points, bands at 6 k-points, spin-polarised): 54 s on 4 vCPUs (AMD EPYC 9R45).", "r²SCAN+U single point with band energies, 4 runs (spin-polarised): from 49 s (28 atoms, 216 k-points, bands at 10 k-points) to 16 min (56 atoms, 96 k-points, bands at 96 k-points) on 16 vCPUs (AMD EPYC), summing to 31 min.", "The learned potential PET-OMat, first guess at the structure, which DFT may not use (14 atoms): 10 s on 4 vCPUs (AMD EPYC).", "r²SCAN+U search for the lowest filling of the orbitals, 3 runs (spin-polarised, light settings): from 31 s (28 atoms, 8 k-points) to 2.6 min (14 atoms, 16 k-points) on 4 vCPUs (AMD EPYC), summing to 4.2 min.", "The learned potential PET-OMat, relaxations of the shaken end members, with the choice of their supercell (56 atoms): 20 s on 4 vCPUs (Intel Xeon).", "icet and the learned potential PET-OMat, search for a special quasirandom structure, and its relaxation to start DFT from (56 atoms): 22 s on 4 vCPUs (Intel Xeon).", "HSE06 single point with band energies (56 atoms, 12 k-points, bands at 1 k-point, spin-polarised): 4.6 min on 32 vCPUs (AMD EPYC).", "PBEsol+U single point, 2 runs (56 atoms, 8 k-points, spin-polarised): 23 to 51 s each on 16 vCPUs (AMD EPYC).", "PBEsol+U search for the lowest filling of the orbitals (56 atoms, 8 k-points, spin-polarised, light settings): 3.5 min on 16 vCPUs (AMD EPYC).", "HSE06 single point with band energies (56 atoms, 12 k-points, bands at 1 k-point, spin-polarised): 26 min on 32 vCPUs (AMD EPYC).", "Together these used 33 vCPU-hours and 4 s of an H100.", "Its runs, timed or not, include those on its pure end members."]}}